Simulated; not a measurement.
{"formula": "CsVOF4", "space_group": "Pnma", "property": "electric field gradients and quadrupole couplings", "method": {"name": "r²SCAN", "program": "dft", "known_error": "In our tests on 74 crystals, 83 quadrupole couplings of various elements lay typically 10% from the measured ones, and within 25% four times in five, though small ones can be far off."}, "notes": ["The gradients are for atoms at rest. Vzz is the tensor's principal value of largest size. A coupling is the size of eQVzz/h, for the isotope's tabulated quadrupole moment Q (Stone, IAEA, INDC(NDS)-0833, 2021). A site's number counts its element's sites in the structure's order.", "The remaining notes are on the crystal's structure and ground state.", "In a chromate or an alkali metal's vanadate, the gap in r²SCAN can be too wide, as four were by 15 to 23% in our tests."], "caution": "The crystal's structure or ground state is in some doubt; see the notes after the results.", "structure": {"cell": {"a": 5.556, "b": 6.275, "c": 13.956}, "sites": [["Cs", "4c", 0.0087, 0.25, 0.1288], ["V", "4c", 0.5256, 0.25, 0.8564], ["O", "4c", 0.2597, 0.25, 0.5798], ["F", "4c", 0.1565, 0.25, 0.7646], ["F", "4c", 0.2934, 0.25, 0.9455], ["F", "8d", 0.0219, 0.0318, 0.3372]], "relaxed_in": "r²SCAN", "starting_structure": "a measured one from the Crystallography Open Database"}, "values": {"sites": {"Cs": {"Vzz_1e21_V_per_m2": -4.98, "asymmetry": 0.62, "isotope": "133Cs", "quadrupole_coupling_size_MHz": 0.413, "highest_NQR_line_MHz": 0.085}, "V": {"Vzz_1e21_V_per_m2": 0.66, "asymmetry": 0.34, "Vzz_axis": "at 20° to its shortest bond (to O)", "isotope": "51V", "quadrupole_coupling_size_MHz": 0.824, "highest_NQR_line_MHz": 0.175}, "O": {"Vzz_1e21_V_per_m2": -0.98, "asymmetry": 0.04, "isotope": "17O", "quadrupole_coupling_size_MHz": 0.608, "highest_NQR_line_MHz": 0.182}, "F1": {"Vzz_1e21_V_per_m2": 9.37, "asymmetry": 0.04}, "F2": {"Vzz_1e21_V_per_m2": 7.89, "asymmetry": 0.52}, "F3": {"Vzz_1e21_V_per_m2": 7.73, "asymmetry": 0.22}}}, "ground_state": {"method": "r²SCAN", "program": "dft", "energy_above_hull_meV_per_atom": 0, "magnetic_order": "none"}, "notes_on_the_results": {"notes": ["By Löwdin's projections, V's d orbitals hold 3.06 electrons, and dxy + dx²−y² − (dxz + dyz)/2 − dz² is −0.33, with z along the axis of Vzz. These counts move charge from anions to cations, so they compare only between sites with like neighbours, and to about 0.03 electron. A positive imbalance makes Vzz more positive, but uneven p orbitals, which aren't counted, often outweigh it.", "The remaining notes are on the crystal's structure and ground state.", "The crystal's relaxation moved far from the starting structure."]}, "run_times": {"this_property": ["r²SCAN single point with electric field gradients (28 atoms, 80 k-points): 13 s on 16 vCPUs (AMD EPYC).", "r²SCAN single point (28 atoms, 80 k-points): 21 s on 16 vCPUs (AMD EPYC).", "Together these used 9.1 vCPU-minutes."]}}